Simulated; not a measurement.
{"material": "amorphous SiO₂/largely crystalline HfO₂ with an oxide layer of 50% In and 50% Sc", "family": "dipole layers between amorphous silica and largely crystalline hafnia", "design": {"dopant": "In", "codopant": "Sc", "share": 50}, "added_cations_1e14_per_cm2": {"In": 3.63, "Sc": 3.63}, "method": "Learned potentials made this structure. NEP89 quenched the two films, and PET-MAD relaxed them, and then, with every mass set to 25 u, melted the middle of the stack at 5000 K, held it at 3200 K for 4.5 ps, cooled it to 1400 K in 9 ps and then to 100 K, and relaxed it. r²SCAN at 500 eV (PAW, Γ point, dipole correction) then relaxed it for up to 12 steps, towards 0.12 eV/Å. Atoms tagged 0 stayed where the potentials put them, and those tagged 2 moved as one body. The undoped stacks' and crystalline oxides' values were calculated beforehand in the DFT code, with the same PAW files. A threshold shift is the vacuum step of a blank, which is the same stack with a layer of HfO₂, less this stack's.", "check_against_measurements": "This method missed its check: for six elements, differences between mean shifts were 0.32 V off, where 0.25 was allowed and predicting no change gives 0.44. That supports a large change's direction, and not its size. The other quantities are unchecked. No measured shift was compared for In. Measured with Sc alone, in other stacks: −0.05 V for a whole film of its oxide, with fixed charge taken out (Adachi et al., ECS Transactions 11(4), 157, 2007).", "limits": "There is no silicon channel, gate metal or fixed charge, and the layer was put at the interface by hand. The potentials have no explicit long-range electrostatics. PET-MAD's energies favour large dipoles more than r²SCAN's do, so it probably exaggerates differences between layers. The slab's free faces can set its gap. The melt's height is fixed by an assumed volume for each oxide, which the added thickness mostly repeats.", "note": "This is one small glass. Its step scatters from glass to glass by 0.6 to 1.2 V, depending on the layer, so only the mean of many is a prediction. A state's shares are as the DFT code divides it among the atoms, and another division would give other shares.", "zero_of_the_shifts": "The blank only adds HfO₂ to HfO₂, which should shift nothing, yet its vacuum step lies 0.26 ± 0.05 V from that of the stack with no layer, for an unknown cause. So the zero of these shifts is unsure by about that much, and those from the blank were mostly more negative than the measured ones. This layer's mean shift is negative from the blank and positive from the stack with no layer, so the calculation doesn't show which way it moves a threshold.", "threshold_shift_of_all_cells_V": {"mean": -0.08, "standard_error": 0.066, "cells": 127, "mean_from_the_stack_with_no_layer": 0.192}, "r2SCAN": {"vacuum_step_hafnia_less_silica_eV": -1.832, "slab_gap_eV": 3.445, "highest_filled_state_shares": {"Si": 0.03, "O": 0.94, "Hf": 0.0, "In": 0.02, "Sc": 0.0}, "lowest_empty_state_shares": {"Si": 0.03, "O": 0.53, "Hf": 0.07, "In": 0.33, "Sc": 0.04}, "threshold_shift_V": 0.565, "largest_force_left_eV_per_angstrom": 0.097, "dopants": {"In": {"effective_coordination_number": 4.64, "oxygen_bond_angstrom": 2.118, "share_of_its_oxygens_on_Si": 0.35, "share_of_its_oxygens_on_Hf": 0.71}, "Sc": {"effective_coordination_number": 4.95, "oxygen_bond_angstrom": 2.076, "share_of_its_oxygens_on_Si": 0.05, "share_of_its_oxygens_on_Hf": 0.95}}, "Si_O_Si_bridges": 44, "oxygens_on_one_Si": 8, "O_O_bonds": 0}, "structure_from_the_learned_potentials": {"cell_angstrom": [10.5, 10.5, 29.0], "elements": "Si O Si O O O O O O Si O O Si O O O Si O O O Si O O O Si O O O O O Si O Si Si Si Si Si Si O O O O O Si Si O O O Si O O Si O Si Si O O Si O Si O O O O Si O O O O O Si O O O O Hf O O O O Hf O O Hf O Hf Hf O O O O O Hf O Hf O Hf O Hf Hf Hf O Hf O Hf O Hf O Hf O O Hf O O Hf O Hf O O O O O O Hf Hf Hf Hf O O O O Hf O O O O O O O O O Hf O O O O O In In O O O O O Sc O O Sc Sc O O Sc In In", "tags": "11010110011110111000000011111010111100011100100100101001100110111001000112222112122212121111211211121212221122211211221112111221122222221111221211111111111111111111", "positions_angstrom": [[0.064, 4.534, 12.613], [7.472, 2.276, 13.262], [9.562, 9.841, 6.589], [0.69, 6.74, 10.383], [8.583, 8.67, 5.981], [10.154, 3.158, 11.858], [0.368, 0.666, 11.535], [3.155, 3.699, 8.144], [9.185, 4.072, 5.884], [2.003, 6.06, 11.031], [3.509, 0.254, 10.142], [10.467, 8.676, 12.067], [7.994, 8.159, 9.732], [2.905, 9.26, 7.877], [4.092, 8.152, 9.89], [5.397, 0.803, 12.465], [3.058, 9.373, 9.473], [1.441, 1.63, 7.58], [7.373, 2.01, 6.064], [2.531, 6.176, 7.594], [7.741, 3.559, 6.515], [5.068, 5.57, 7.874], [2.299, 7.861, 5.654], [6.284, 1.317, 8.335], [0.359, 10.08, 12.776], [1.346, 2.716, 9.902], [9.511, 8.729, 9.595], [5.182, 6.027, 11.169], [6.945, 9.48, 13.792], [8.574, 0.166, 7.606], [6.706, 8.616, 12.475], [7.752, 3.458, 8.171], [4.345, 7.414, 11.315], [6.713, 2.651, 9.205], [5.767, 4.521, 11.132], [6.338, 2.07, 12.163], [7.122, 0.737, 7.079], [2.515, 6.272, 5.976], [0.587, 4.054, 7.6], [1.956, 9.957, 13.353], [7.309, 4.686, 11.61], [3.03, 5.436, 9.95], [2.121, 0.061, 5.676], [1.067, 1.28, 6.011], [8.092, 6.071, 11.787], [4.037, 5.784, 5.5], [10.129, 0.573, 5.676], [1.573, 9.12, 10.05], [3.575, 5.255, 8.428], [0.416, 9.106, 7.101], [5.656, 3.839, 9.645], [7.108, 8.424, 6.68], [9.506, 5.707, 12.48], [5.492, 5.781, 6.313], [1.964, 9.177, 6.551], [7.199, 8.987, 10.914], [5.072, 8.402, 12.35], [1.657, 3.068, 8.316], [7.347, 8.009, 8.239], [0.881, 2.201, 11.368], [8.217, 6.65, 10.285], [6.373, 9.893, 6.521], [2.872, 7.099, 11.922], [2.08, 2.253, 12.532], [0.283, 8.317, 10.496], [0.985, 2.749, 5.302], [1.237, 5.369, 5.428], [7.086, 2.038, 10.669], [6.233, 7.219, 6.047], [6.572, 4.59, 5.987], [0.334, 4.105, 5.999], [7.38, 7.146, 12.729], [8.077, 9.16, 16.546], [2.406, 8.096, 21.878], [0.643, 3.162, 23.693], [4.155, 6.982, 22.164], [5.9, 5.576, 21.679], [6.108, 3.908, 17.432], [4.203, 1.519, 20.019], [7.659, 0.356, 23.63], [5.918, 0.027, 19.554], [4.151, 3.166, 23.691], [0.649, 0.354, 23.636], [4.148, 1.731, 22.166], [8.333, 4.568, 15.356], [0.655, 6.979, 22.171], [9.266, 5.24, 19.454], [7.646, 3.165, 23.689], [7.706, 1.456, 19.915], [7.707, 6.65, 20.062], [9.468, 1.111, 17.985], [7.901, 1.644, 16.107], [9.397, 4.315, 23.266], [9.33, 3.77, 17.805], [5.854, 5.296, 19.594], [2.393, 0.319, 21.681], [9.297, 0.022, 19.663], [0.415, 6.937, 16.267], [7.63, 2.487, 18.03], [2.396, 4.314, 23.266], [2.574, 0.309, 19.581], [5.898, 2.847, 21.871], [0.845, 7.831, 17.918], [4.147, 5.606, 23.632], [0.644, 1.729, 22.164], [4.161, 8.414, 23.693], [7.0, 5.54, 16.527], [0.494, 6.654, 19.721], [5.9, 4.316, 23.26], [7.654, 8.415, 23.691], [5.905, 8.099, 21.869], [4.146, 8.016, 18.406], [2.487, 1.697, 18.077], [9.398, 5.575, 21.685], [9.406, 0.055, 16.003], [7.588, 9.432, 19.899], [9.408, 9.567, 23.262], [9.408, 8.097, 21.878], [6.205, 6.816, 15.406], [0.664, 1.125, 19.952], [4.201, 9.476, 19.865], [0.659, 8.412, 23.698], [4.11, 4.241, 19.342], [2.474, 9.905, 15.386], [0.585, 2.586, 17.992], [7.65, 1.731, 22.16], [5.907, 9.564, 23.261], [0.749, 9.655, 16.339], [4.227, 6.764, 20.068], [5.902, 0.322, 21.679], [7.646, 5.608, 23.638], [7.654, 6.982, 22.165], [4.151, 0.356, 23.634], [2.396, 2.843, 21.881], [9.403, 0.322, 21.674], [2.391, 5.571, 21.683], [10.458, 1.924, 15.791], [3.055, 1.235, 15.251], [0.733, 4.056, 19.403], [8.594, 6.236, 17.697], [0.649, 5.604, 23.643], [2.406, 9.565, 23.266], [9.765, 8.864, 18.687], [9.397, 2.849, 21.872], [1.521, 4.939, 12.073], [5.872, 1.39, 18.057], [1.488, 3.845, 16.622], [6.163, 8.862, 15.609], [10.266, 5.075, 16.11], [9.899, 10.489, 14.001], [7.545, 4.095, 19.597], [5.241, 3.358, 12.134], [5.886, 9.103, 18.001], [0.208, 4.086, 14.173], [4.317, 2.647, 18.211], [4.03, 8.908, 16.071], [2.306, 9.22, 18.36], [2.332, 5.406, 19.563], [7.708, 8.062, 18.412], [2.599, 6.678, 18.029], [5.876, 6.583, 18.073], [8.678, 2.724, 14.644], [3.456, 0.681, 12.126], [1.66, 2.647, 14.806]]}, "structure_after_r2SCAN": {"cell_angstrom": [10.5, 10.5, 29.0], "elements": "Si O Si O O O O O O Si O O Si O O O Si O O O Si O O O Si O O O O O Si O Si Si Si Si Si Si O O O O O Si Si O O O Si O O Si O Si Si O O Si O Si O O O O Si O O O O O Si O O O O Hf O O O O Hf O O Hf O Hf Hf O O O O O Hf O Hf O Hf O Hf Hf Hf O Hf O Hf O Hf O Hf O O Hf O O Hf O Hf O O O O O O Hf Hf Hf Hf O O O O Hf O O O O O O O O O Hf O O O O O In In O O O O O Sc O O Sc Sc O O Sc In In", "tags": "11010110011110111000000011111010111100011100100100101001100110111001000112222112122212121111211211121212221122211211221112111221122222221111221211111111111111111111", "positions_angstrom": [[0.239, 4.508, 12.606], [7.648, 2.255, 13.213], [9.562, 9.841, 6.589], [0.794, 6.76, 10.329], [8.583, 8.67, 5.981], [10.275, 3.084, 11.955], [0.522, 0.656, 11.41], [3.155, 3.699, 8.144], [9.185, 4.072, 5.884], [2.102, 6.104, 11.002], [3.632, 0.28, 10.071], [10.505, 8.685, 11.986], [8.118, 8.157, 9.662], [2.905, 9.26, 7.877], [4.195, 8.165, 9.868], [5.592, 0.778, 12.372], [3.158, 9.387, 9.453], [1.441, 1.63, 7.58], [7.373, 2.01, 6.064], [2.531, 6.176, 7.594], [7.741, 3.559, 6.515], [5.068, 5.57, 7.874], [2.299, 7.861, 5.654], [6.284, 1.317, 8.335], [0.542, 10.07, 12.636], [1.354, 2.78, 9.889], [9.625, 8.748, 9.489], [5.29, 6.027, 11.165], [7.197, 9.495, 13.652], [8.574, 0.166, 7.606], [6.869, 8.618, 12.366], [7.752, 3.458, 8.171], [4.46, 7.418, 11.288], [6.737, 2.643, 9.194], [5.878, 4.524, 11.116], [6.504, 2.071, 12.13], [7.122, 0.737, 7.079], [2.515, 6.272, 5.976], [0.587, 4.054, 7.6], [2.134, 9.875, 13.146], [7.447, 4.698, 11.482], [3.139, 5.475, 9.951], [2.121, 0.061, 5.676], [1.067, 1.28, 6.011], [8.265, 6.053, 11.706], [4.037, 5.784, 5.5], [10.129, 0.573, 5.676], [1.697, 9.13, 10.087], [3.575, 5.255, 8.428], [0.416, 9.106, 7.101], [5.662, 3.802, 9.66], [7.108, 8.424, 6.68], [9.64, 5.644, 12.468], [5.492, 5.781, 6.313], [1.964, 9.177, 6.551], [7.322, 8.996, 10.818], [5.226, 8.404, 12.308], [1.657, 3.068, 8.316], [7.347, 8.009, 8.239], [1.006, 2.19, 11.34], [8.425, 6.663, 10.219], [6.373, 9.893, 6.521], [2.985, 7.115, 11.912], [2.261, 2.24, 12.424], [0.373, 8.331, 10.423], [0.985, 2.749, 5.302], [1.237, 5.369, 5.428], [7.222, 2.066, 10.629], [6.233, 7.219, 6.047], [6.572, 4.59, 5.987], [0.334, 4.105, 5.999], [7.544, 7.15, 12.61], [8.566, 8.945, 16.31], [2.938, 7.811, 21.593], [1.175, 2.877, 23.408], [4.687, 6.697, 21.88], [6.432, 5.29, 21.394], [6.58, 3.707, 17.254], [4.732, 1.264, 19.734], [8.191, 0.07, 23.345], [6.424, -0.21, 19.268], [4.683, 2.881, 23.407], [1.181, 0.068, 23.351], [4.68, 1.446, 21.882], [8.747, 4.266, 15.162], [1.187, 6.694, 21.887], [9.78, 4.985, 19.217], [8.178, 2.88, 23.404], [8.213, 1.196, 19.653], [8.242, 6.4, 19.784], [9.959, 0.888, 17.768], [8.422, 1.44, 15.896], [9.929, 4.03, 22.982], [9.855, 3.528, 17.6], [6.356, 5.037, 19.304], [2.925, 0.034, 21.397], [9.802, -0.247, 19.398], [0.904, 6.725, 15.992], [8.134, 2.275, 17.794], [2.928, 4.029, 22.982], [3.093, 0.06, 19.301], [6.43, 2.562, 21.587], [1.356, 7.59, 17.642], [4.679, 5.321, 23.348], [1.176, 1.444, 21.88], [4.693, 8.129, 23.408], [7.438, 5.317, 16.238], [1.004, 6.403, 19.434], [6.432, 4.031, 22.976], [8.186, 8.13, 23.406], [6.437, 7.814, 21.585], [4.633, 7.776, 18.139], [3.022, 1.421, 17.768], [9.93, 5.29, 21.401], [9.869, -0.125, 15.87], [8.086, 9.18, 19.602], [9.94, 9.282, 22.977], [9.94, 7.812, 21.593], [6.691, 6.674, 15.186], [1.192, 0.871, 19.672], [4.717, 9.227, 19.594], [1.191, 8.126, 23.414], [4.603, 3.987, 19.082], [2.912, 9.743, 15.108], [1.118, 2.337, 17.748], [8.182, 1.446, 21.876], [6.439, 9.279, 22.977], [1.229, 9.45, 16.071], [4.747, 6.503, 19.786], [6.434, 0.037, 21.394], [8.178, 5.322, 23.354], [8.186, 6.697, 21.881], [4.683, 0.07, 23.35], [2.928, 2.558, 21.596], [9.935, 0.036, 21.39], [2.923, 5.286, 21.398], [11.053, 1.736, 15.693], [3.512, 1.062, 14.83], [1.246, 3.804, 19.193], [9.075, 5.967, 17.406], [1.181, 5.319, 23.358], [2.938, 9.279, 22.982], [10.268, 8.612, 18.409], [9.929, 2.564, 21.588], [1.638, 4.917, 11.961], [6.389, 1.16, 17.774], [2.033, 3.706, 16.484], [6.584, 8.722, 15.448], [10.666, 4.877, 15.995], [10.117, 10.61, 13.843], [8.059, 3.844, 19.367], [5.424, 3.376, 12.174], [6.365, 8.885, 17.705], [0.603, 4.021, 14.106], [4.829, 2.41, 17.936], [4.429, 8.727, 15.849], [2.784, 8.973, 18.133], [2.84, 5.135, 19.27], [8.213, 7.81, 18.124], [3.112, 6.44, 17.751], [6.394, 6.37, 17.819], [9.135, 2.449, 14.345], [3.647, 0.688, 12.059], [2.149, 2.594, 14.653]]}, "run_times": ["melt and quench of 2 cells with the learned potential PET-MAD, 64 runs (164 atoms): 2,557 to 7,213 s each on 4 vCPUs (AMD EPYC, Intel Xeon).", "r²SCAN relaxation, 128 runs (164 atoms): 101 to 719 s each on 16 vCPUs (AMD EPYC, Intel Xeon).", "HSE06 single point, 4 runs (164 atoms): 594 to 761 s each on 16 vCPUs (AMD EPYC, Intel Xeon)."]}